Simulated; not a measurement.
{"formula": "HgCd2O3", "space_group": "R-3m", "property": "surface energy and band edges", "of": {"face": "(1 0 -1 4)", "termination": "O, with Cd at 0.43 Å beneath it as cut"}, "method": {"name": "r²SCAN on a slab, with HSE06 for the band edges that are marked so", "program": "dft", "known_error": "In our tests on ten faces, ionisation energies were on average 0.4 eV off in HSE06 and 0.8 in r²SCAN, and up to 1.1 and 1.7 too low (MgO), and seven faces' affinities 0.3 and 0.4 eV off on average, and up to 0.9 and 1.2; the surface energy is untested."}, "notes": ["The band edges are the crystal's own, and leave out the face's states in the gap.", "The cut breaks 12.0 Cd–O (2.30 to 2.38 Å) bonds per nm², for the two new faces together.", "The slab is bare and stoichiometric. A learned potential (PET-OMat) chose its cut and starting positions, from which r²SCAN relaxed it, with its middle held. A reconstruction may have been missed.", "The values leave out spin–orbit coupling.", "The remaining notes are on the crystal's structure and ground state.", "The gap of an oxide of Zn, Cd, In or tetravalent Sn in r²SCAN is often half the real one."], "caution": "Some of these results are doubtful; see the notes after them.", "structure": {"cell": {"a": 3.42, "c": 26.827}, "sites": [["Hg", "3a", 0, 0, 0], ["Cd", "6c", 0, 0, 0.2161], ["O", "3b", 0, 0, 0.5], ["O", "6c", 0, 0, 0.0736]], "relaxed_in": "r²SCAN", "starting_structure": "a calculated one from the Alexandria database", "slab": {"atoms": 42, "thickness_A": 19.0, "surface_cell": {"a": 3.42, "b": 9.78, "gamma": 90.0}}}, "values": {"surface_energy_J_per_m2": 0.54, "ionisation_energy_eV": 5.38, "electron_affinity_eV": 4.96, "ionisation_energy_hse06_eV": 5.95, "electron_affinity_hse06_eV": 4.63, "gap_at_face_eV": 0.27, "filled_surface_states_above_valence_top_eV": 0.16, "tensile_surface_stress_averaged_over_directions_N_per_m": 1.1, "outer_atoms_move_out_from_slab_middle_A": {"O": -0.08}}, "ground_state": {"method": "r²SCAN", "program": "dft", "energy_above_hull_meV_per_atom": 7, "magnetic_order": "none"}, "notes_on_the_results": {"notes": ["The surface stress isn't converged with thickness: a thinner slab gives 0.5 N/m."]}, "run_times": {"this_property": ["The learned potential PET-OMat, first guess at the structure, which DFT may not use (6 atoms): 8 s on 4 vCPUs (AMD EPYC).", "The learned potential PET-OMat, screening and relaxations of candidate slabs, 3 runs (at most 128 atoms): from 79 s (1 face) to 3.1 min (13 faces) on 16 vCPUs (AMD EPYC), summing to 6.2 min.", "r²SCAN relaxation in a fixed cell, 6 runs (cell with vacuum): from 25 s (30 atoms, 21 k-points, 4 steps) to 1.7 min (84 atoms, 12 k-points, 6 steps) on 16 vCPUs, summing to 4.5 min.", "r²SCAN single point, 6 runs: from 15 s (6 atoms, 432 k-points) to 32 s (30 atoms, 27 k-points, cell with vacuum) on 4 vCPUs, summing to 2.3 min.", "r²SCAN single point, 6 runs (cell with vacuum): from 19 s (60 atoms, 6 k-points) to 72 s (84 atoms, 20 k-points) on 16 vCPUs (AMD EPYC), summing to 3.3 min.", "r²SCAN single point with band energies, 3 runs (cell with vacuum): from 39 s (42 atoms, 27 k-points, bands at 23 k-points) to 2.5 min (84 atoms, 20 k-points, bands at 17 k-points) on 16 vCPUs (AMD EPYC), summing to 4.0 min.", "r²SCAN single point with band energies, 2 runs (6 atoms, bands at 1 k-point): 6 s (169 k-points) and 8 s (432 k-points) on 4 vCPUs (AMD EPYC).", "HSE06 single point with band energies, 2 runs (6 atoms, 169 k-points): 15 s (bands at 1 k-point) and 19 s (bands at 3 k-points) on 16 vCPUs (AMD EPYC).", "HSE06 single point, 2 runs (30 atoms, 10 k-points, cell with vacuum): 7.0 to 8.2 min each on 16 vCPUs (AMD EPYC).", "HSE06 single point (60 atoms, 6 k-points, cell with vacuum): 28 min on 32 vCPUs (AMD EPYC).", "Together these used 24 vCPU-hours.", "These runs were for 3 cuts of its faces together."]}}